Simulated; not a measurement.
{"formula": "CaCoRuO6", "space_group": "P312", "property": "electric field gradients and quadrupole couplings", "method": {"name": "r²SCAN+U (U = 2.3 eV on Co)", "program": "dft", "known_error": "In our tests on 74 crystals, none a known magnet or with a U, 83 quadrupole couplings lay typically 10% from the measured ones, but small ones can be far off, and in four salts with nearly degenerate d orbitals Fe's Mössbauer splittings were mostly 1.6 to 3 times too large."}, "notes": ["The gradients are for atoms at rest. Vzz is the tensor's principal value of largest size. A coupling is the size of eQVzz/h, for the isotope's tabulated quadrupole moment Q (Stone, IAEA, INDC(NDS)-0833, 2021).", "The gradients are those of the magnetic state, whose order, uneven filling of the orbitals or slight distortion can give a site a gradient or an asymmetry that the structure's symmetry forbids. Where it makes a site's atoms differ, the largest is given. An NQR line leaves out the hyperfine field of that order, which would split it.", "The remaining notes are on the crystal's structure and ground state.", "r²SCAN+U can choose the wrong magnetic order, or give one to a crystal that really has none."], "caution": "The crystal's structure or ground state is in some doubt; see the notes after the results.", "structure": {"cell": {"a": 4.986, "c": 4.964}, "sites": [["Ca", "1a", 0, 0, 0], ["Co", "1d", "1/3", "2/3", 0.5], ["Ru", "1f", "2/3", "1/3", 0.5], ["O", "6l", 0.003, 0.3816, 0.7089]], "relaxed_in": "r²SCAN+U (U = 2.3 eV on Co)", "starting_structure": "a calculated one from the Alexandria database"}, "values": {"sites": {"Ca": {"Vzz_1e21_V_per_m2": -0.175, "asymmetry": 0.14, "isotope": "43Ca", "quadrupole_coupling_size_MHz": 0.173, "highest_NQR_line_MHz": 0.037}, "Co": {"Vzz_1e21_V_per_m2": 0.35, "asymmetry": 0.35, "Vzz_axis": "at 52° to its shortest bond (to O)", "isotope": "59Co", "quadrupole_coupling_size_MHz": 3.6, "highest_NQR_line_MHz": 0.762}, "Ru": {"Vzz_1e21_V_per_m2": -7.96, "asymmetry": 0.08, "isotope": "101Ru", "quadrupole_coupling_size_MHz": 88.6, "highest_NQR_line_MHz": 26.5}, "O": {"Vzz_1e21_V_per_m2": -4.05, "asymmetry": 0.68, "isotope": "17O", "quadrupole_coupling_size_MHz": 2.51, "highest_NQR_line_MHz": 0.699}}}, "ground_state": {"method": "r²SCAN+U", "program": "dft", "energy_above_hull_meV_per_atom": 72, "magnetic_order": "antiferromagnetic"}, "notes_on_the_results": {"notes": ["By Löwdin's projections, Co's d orbitals hold 7.22 electrons, and dxy + dx²−y² − (dxz + dyz)/2 − dz² is +0.04, with z along the axis of Vzz. These counts move charge from anions to cations, so they compare only between sites with like neighbours, and to about 0.03 electron. A positive imbalance makes Vzz more positive, but uneven p orbitals, which aren't counted, often outweigh it.", "The remaining notes are on the crystal's structure and ground state.", "The crystal has moments on Ru, which has no U, and in our tests on such compounds so narrow a gap in r²SCAN+U was typically a seventh of HSE06's.", "The ground state leaves out spin–orbit coupling, which is strong on Ru, and can change or remove the moments, and with them the order and any gap."]}, "run_times": {"this_property": ["r²SCAN+U single point with electric field gradients (18 atoms, 196 k-points, spin-polarised): 37 s on 16 vCPUs (AMD EPYC).", "r²SCAN+U single point (18 atoms, 196 k-points, spin-polarised): 48 s on 16 vCPUs (AMD EPYC).", "Together these used 23 vCPU-minutes."]}}